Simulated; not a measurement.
{"formula": "MgCd2S3", "space_group": "Imm2", "property": "effective masses", "method": {"name": "r²SCAN without spin–orbit coupling or phonons, as the bare bands' conductivity masses, averaged over each edge's carriers at 300 K", "program": "The DFT code and BoltzTraP2 26.3.1", "known_error": "In our tests against HSE06 with spin–orbit coupling, r²SCAN's mean masses were 8% off for the electrons of 12 semiconductors and 13% off for the holes of nine, which were mostly too light."}, "notes": ["A carrier's mass is the harmonic mean over directions.", "The distance to the next band is the least at one k-point, among the states within 0.1 eV of the edge.", "The remaining notes are on the crystal's structure and ground state.", "The gap in r²SCAN is typically 20 to 30% too narrow, by our tests."], "structure": {"cell": {"a": 4.108, "b": 12.31, "c": 5.798}, "sites": [["Mg", "2a", 0, 0, 0], ["Cd", "4d", 0, 0.3347, 0.003], ["S", "2b", 0, 0.5, 0.2675], ["S", "4d", 0, 0.162, 0.2444]], "relaxed_in": "r²SCAN", "starting_structure": "a calculated one from the Alexandria database"}, "values": {"electron_mass_mₑ": 0.22, "electron_masses_by_direction_mₑ": {"along a": 0.22, "along b": 0.23, "along c": 0.23}, "electron_density_of_states_mass_mₑ": 0.22, "effective_density_of_conduction_states_at_300_K_per_cm3": 2.5e+18, "conduction_bottom_at": "Γ", "distance_to_the_next_conduction_band_eV": 2.68, "hole_mass_mₑ": 0.97, "hole_masses_by_direction_mₑ": {"along a": 0.49, "along c": 1.3, "along b": 3.4}, "hole_density_of_states_mass_mₑ": 1.6, "effective_density_of_valence_states_at_300_K_per_cm3": 5.2e+19, "valence_top_at": "Γ", "distance_to_the_next_valence_band_eV": 0.0}, "ground_state": {"method": "r²SCAN", "program": "dft", "energy_above_hull_meV_per_atom": 12, "magnetic_order": "none"}, "run_times": {"this_property": ["r²SCAN single point with band energies, 4 runs (6 atoms, 64 k-points): from 6 s (bands at 66 k-points) to 18 s (bands at 258 k-points) on 4 vCPUs (AMD EPYC), summing to 48 s.", "r²SCAN single point with band energies, 2 runs (6 atoms, 64 k-points, bands at 320 k-points): 7 s each on 16 vCPUs (AMD EPYC).", "BoltzTraP2, band interpolation and Boltzmann transport (6 atoms, 4 bands, 611 irreducible k-points): 29 s on 4 vCPUs (AMD EPYC).", "Together these used 8.9 vCPU-minutes."]}}